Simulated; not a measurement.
{"formula": "ScF3", "space_group": "R-3c", "property": "effective masses", "method": {"name": "r²SCAN without spin–orbit coupling or phonons, as the bare bands' conductivity masses, averaged over each edge's carriers at 300 K", "program": "The DFT code and BoltzTraP2 26.3.1", "known_error": "We have no test on bands as narrow as its holes', whose masses depend strongly on the functional, and whose real carriers often hop as small polarons, while in our tests the electrons' masses of 12 semiconductors were 8% off HSE06's."}, "notes": ["A carrier's mass is the harmonic mean over directions.", "The distance to the next band is the least at one k-point, among the states within 0.1 eV of the edge.", "The remaining notes are on the crystal's structure and ground state.", "The gap of a halide in r²SCAN is typically 25 to 35% too narrow, by our tests."], "structure": {"cell": {"a": 5.622, "c": 13.968}, "sites": [["Sc", "6b", 0, 0, 0], ["F", "18e", 0.4516, 0, 0.25]], "relaxed_in": "r²SCAN", "starting_structure": "a calculated one from the Materials Project"}, "values": {"electron_mass_mₑ": 1.9, "electron_masses_by_direction_mₑ": {"in the ab plane": 1.9, "along c": 1.9}, "electron_density_of_states_mass_mₑ": 8.2, "effective_density_of_conduction_states_at_300_K_per_cm3": 5.9e+20, "conduction_bottom_at": "Γ", "distance_to_the_next_conduction_band_eV": 0.0, "hole_mass_mₑ": 5.1, "hole_masses_by_direction_mₑ": {"in the ab plane": 5.0, "along c": 5.1}, "hole_density_of_states_mass_mₑ": 17, "effective_density_of_valence_states_at_300_K_per_cm3": 1.7e+21, "valence_top_at": "Γ", "distance_to_the_next_valence_band_eV": 0.0}, "ground_state": {"method": "r²SCAN", "program": "dft", "energy_above_hull_meV_per_atom": 0, "magnetic_order": "none"}, "notes_on_the_results": {"notes": ["Three bands meet at the conduction bottom.", "Two bands meet at the valence top."]}, "run_times": {"this_property": ["r²SCAN single point with band energies, 3 runs (8 atoms, 4×4×4 k-mesh): from 5 s (bands at 1 k-point) to 11 s (bands at 133 k-points) on 4 vCPUs (AMD EPYC), summing to 22 s.", "r²SCAN single point with band energies, 4 runs (8 atoms, 4×4×4 k-mesh): from 5 s (bands at 255 k-points) to 7 s (bands at 320 k-points) on 16 vCPUs (AMD EPYC), summing to 24 s.", "BoltzTraP2, band interpolation and Boltzmann transport (8 atoms, 9 bands, 686 irreducible k-points): 30 s on 4 vCPUs (AMD EPYC).", "Together these used 9.9 vCPU-minutes."]}}